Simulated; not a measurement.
{"film": "amorphous In–Ga–Zn oxide (In:Ga:Zn = 1:1:4)", "defect": "one added H", "method": "Plane-wave PAW DFT in VASP 6.6.1, with the potentials In_d, Ga_d_GW, Zn, O and H, at 450 eV, in a periodic amorphous cell of about 72 metal atoms, made self-consistent at the one k-point (¼, ¼, ¼). Each run begins with a rough one in PBEsol, which in a charged cell gives a BRMIX warning, as it starts from neutral atoms. Every run is a single point at a structure that r²SCAN relaxed in our DFT code, in a cell that a learned potential had quenched. A defect's structure is a minimum from a search about one site. It needn't be the lowest there, nor its charge the stable one. The cell has one defect for about 100 O, and a uniform background cancels any charge. Its O are matched to the perfect film's by the least movement, which also names any vacant site, and a distance from the defect is from the nearest of that site and its H. r²SCAN and LAK are meta-GGAs, and HSE06 is a screened hybrid. A quadrupole coupling, as NMR sees it, is C_Q = eQV_zz/h, where V_zz is the largest principal value in size of the electric field gradient at the nucleus, with the atoms at rest and no spin. η is that tensor's asymmetry, from 0 to 1, and near 1 the sign of C_Q means little. Q is 2.85783 for ²H, −25.58 for ¹⁷O, 772 for ¹¹⁵In, 107 for ⁷¹Ga and 122 for ⁶⁷Zn, in mb (Pyykkö, Mol. Phys. 116, 1328, 2018), the last good to 8%. The cores are frozen, so their polarisation is left out. The atoms described are any H, any hydroxyl's O, the nearest metal to any H on metal and, where electrons are trapped, the nearby metal or pair of metals whose spheres gain most s electrons in r²SCAN. Beside an H, those must also match the metals that hold the electrons in our DFT code. If that leaves no O or no metal, the most changed one is added, which is that within 4 Å whose 1s level the defect moves most, up or down. In, Ga and Zn count as bonded to O within 2.65, 2.35 and 2.5 Å, and to H within 2.45, 2.2 and 2.25, and H to O within 1.3.", "film's_making": "The film is modelled by 6 cubic, periodic and stoichiometric cells of 156 atoms, with no surface and no hydrogen of their own. A learned potential cooled each from a melt, at 10 K/ps from 1,900 to 700 K, at no pressure. 2 more of this film's cells were dropped for beginning to crystallise. r²SCAN relaxed the cells to zero pressure, though a cube keeps a shear stress of about 1 GPa, and aged them: it put a vacancy (neutral, and +2) or a proton at each O, or a hydride beside each metal atom, relaxed, undid that and relaxed again, and kept any form that was over 0.04 eV lower with no O–O or metal–metal bond. A wider search can still find lower ones. A sputtered or ALD film isn't made so, and its structure may differ.", "known_errors": "Against PySCF's r²SCAN with all electrons in 11 small molecules, the gradients at In, Ga and Zn were on average 10 to 12% too small with the usual potentials, and 2 to 4% with semicore ones, which free the next s and p shells. With either they were about 4% too small at O, and 3% too large at H. In four cells of amorphous InGaZnO₄, semicore potentials raised In's by 10%, Ga's by 9% and Zn's by 4%. No value here is corrected for that. In five defects' cells with the usual potentials, a cutoff of 600 eV or four k-points moved an element's in r²SCAN by under 1% on average. No larger cell was tried, and no second code has repeated a film.", "lab_check": "Against seven measured couplings of Zn, Ga and O in crystalline oxides and hydroxides, r²SCAN's median miss was 20%, which misses our bar of 15%, LAK's 20% and HSE06's 18%. r²SCAN's were 20 to 26% too small at three Ga, 43% at the one Zn, and up to 17% too large at three O. With semicore potentials, which we tried afterwards, its median miss was 18%. We found none at In or H, or in a film.", "series": "Quadrupole couplings: added H atoms in amorphous In–Ga–Zn oxide (In:Ga:Zn = 1:1:4)", "cell": {"name": "cell 3, site 145, from a search of the whole cell", "atoms_with_no_defect": "In12 Ga12 Zn48 O84", "side_Å": 12.46, "film's_density_g/cm³": 5.7}, "charge": "−1", "hydrogen_is": "a hydroxyl", "atoms_within_4_Å_of_the_defect_or_described_below,_by_their_numbers_in_this_cell,_xyz_in_Å": "H 156: 0.00 0.00 0.00; O 154: 0.65 -0.58 0.46; O 145: -1.01 1.50 -0.71; Zn 42: -0.43 -2.42 0.36; Zn 46: 0.87 0.22 2.32; Zn 58: 2.43 -0.32 -0.49; O 134: -2.12 -1.72 -0.22; Zn 27: -0.47 2.57 0.87; O 92: -0.66 1.42 2.52; Ga 12: -2.85 1.32 -0.78; Zn 68: -0.32 2.32 -2.31; O 79: 2.15 -1.35 -2.10; Zn 49: -2.34 -1.38 -2.00; O 111: 2.98 1.46 -0.82; O 72: -1.08 -2.38 2.20; Zn 66: 0.80 -0.76 -3.46; O 138: 2.72 1.07 2.16; O 77: -3.52 0.63 0.78; O 98: -0.87 -1.78 -3.22; Zn 35: 2.63 2.60 0.86; O 141: 0.78 1.15 -3.54; In 7: -3.05 -1.64 1.63; Zn 45: 1.70 -3.10 -1.52; O 89: 1.02 3.68 0.68; Zn 48: -2.69 1.63 2.30; O 151: 0.04 -3.88 -0.83; O 144: 3.69 -1.28 0.74; In 9: -5.81 -2.13 2.51", "about_this_form": ["Unlike most, this form came from a search of the whole cell, and its H lies within 3.5 Å of the site.", "In r²SCAN this form's highest filled level lies over the conduction edge or within 0.3 eV of it, so in a larger cell the band may take its electrons.", "Its H is bonded as at charge +1, and metals nearby trap the two further electrons. Except in Ga-rich films with no In, such forms nearly always lie over their site's form at +1 in HSE06, even with the Fermi level at the conduction edge."], "nuclei": [{"nucleus": "²H of atom 156", "is": "a hydroxyl's H", "neighbours_(and_how_many_O_each_metal_has)": "nearest O at 0.985 and 1.94 Å; its O has Zn at 2.03 Å (4 O), Zn at 2.04 Å (4 O), Zn at 2.14 Å (4 O)", "C_Q_MHz": {"r²SCAN": 0.237, "LAK": 0.236, "HSE06": 0.238}, "η": {"r²SCAN": 0.02, "LAK": 0.02, "HSE06": 0.02}}, {"nucleus": "¹⁷O of atom 154", "is": "a hydroxyl's O", "neighbours_(and_how_many_O_each_metal_has)": "Zn at 2.03 Å (4 O), Zn at 2.04 Å (4 O), Zn at 2.14 Å (4 O); H at 0.985 Å", "from_the_defect_Å": 0.98, "in_the_perfect_film": "Zn at 1.94 Å (4 O), Zn at 1.94 Å (4 O), Zn at 1.94 Å (4 O), Zn at 2.27 Å (5 O)", "moved_from_there_Å": 0.83, "in_the_perfect_film_in_r²SCAN": {"C_Q_MHz": 2.36, "η": 0.95}, "C_Q_MHz": {"r²SCAN": -4.94, "LAK": -5.26, "HSE06": -5.01}, "η": {"r²SCAN": 0.25, "LAK": 0.23, "HSE06": 0.25}}, {"nucleus": "¹¹⁵In of atom 7", "is": "a metal with a share of the trapped electrons", "neighbours": "O at 2.07, 2.18, 2.41, 2.46 and 2.55 Å; nearest metal In at 2.94 Å", "from_the_defect_Å": 3.82, "in_the_perfect_film": "O at 2.05, 2.10, 2.12, 2.14 and 2.23 Å; nearest metal Zn at 2.95 Å", "moved_from_there_Å": 0.53, "s_electrons_gained_in_r²SCAN": 0.14, "in_the_perfect_film_in_r²SCAN": {"C_Q_MHz": 244, "η": 0.98}, "C_Q_MHz": {"r²SCAN": -353, "LAK": -369, "HSE06": -385}, "η": {"r²SCAN": 0.55, "LAK": 0.52, "HSE06": 0.53}}, {"nucleus": "¹¹⁵In of atom 9", "is": "a metal with a share of the trapped electrons", "neighbours": "O at 2.05, 2.13, 2.18 and 2.19 Å; nearest metal Zn at 2.84 Å", "from_the_defect_Å": 6.68, "in_the_perfect_film": "O at 2.00, 2.06, 2.17, 2.17 and 2.29 Å; nearest metal Zn at 2.67 Å", "moved_from_there_Å": 0.39, "s_electrons_gained_in_r²SCAN": 0.07, "in_the_perfect_film_in_r²SCAN": {"C_Q_MHz": -203, "η": 0.47}, "C_Q_MHz": {"r²SCAN": 184, "LAK": 191, "HSE06": 198}, "η": {"r²SCAN": 0.29, "LAK": 0.36, "HSE06": 0.29}}], "other_atoms_within_4_Å": {"columns": "the atom (and its neighbours), its distance from the defect in Å, C_Q in MHz in the perfect film in r²SCAN, the same here in r²SCAN, LAK and HSE06, and η here in r²SCAN", "rows": ["O 145 (GaZn2) 1.94 4.06 3.09 2.87 3.18 0.35", "Zn 42 (4 O) 2.48 21.3 19.4 19.5 20.2 0.80", "Zn 46 (4 O) 2.48 17.5 -16.0 -16.3 -16.8 0.65", "Zn 58 (4 O) 2.50 -21.8 -15.2 -15.4 -15.9 0.97", "O 134 (InZn2) 2.73 3.56 3.95 3.54 4.16 0.85", "Zn 27 (4 O) 2.75 -19.8 -18.1 -18.4 -18.8 0.64", "O 92 (Zn4) 2.97 3.31 3.53 3.33 3.66 0.76", "Ga 12 (4 O) 3.23 6.4 6.7 6.9 7.1 0.79", "Zn 68 (4 O) 3.29 19.5 18.5 18.9 18.8 0.55", "O 79 (Zn4) 3.29 -1.38 -1.50 -1.39 -1.57 0.72", "Zn 49 (4 O) 3.37 25.2 -21.4 -21.6 -22.5 0.97", "O 111 (Zn4) 3.42 2.68 2.42 2.23 2.54 0.91", "O 72 (InZn3) 3.42 -2.97 -2.03 -2.02 -2.02 0.72", "Zn 66 (4 O) 3.63 14.4 13.6 13.9 13.9 0.92", "O 138 (GaZn3) 3.64 1.89 1.91 1.85 1.97 0.40", "O 77 (InGaZn2) 3.66 3.61 4.05 3.88 4.17 0.05", "O 98 (InZn3) 3.78 1.48 1.69 1.58 1.78 0.31", "Zn 35 (5 O) 3.80 18.2 17.6 18.1 17.9 0.39", "O 141 (Zn4) 3.80 1.98 1.95 1.86 2.00 0.12", "Zn 45 (4 O) 3.85 20.8 20.8 21.1 21.2 0.68", "O 89 (GaZn3) 3.88 2.44 2.43 2.31 2.48 0.73", "Zn 48 (5 O, was 4 O) 3.89 -18.6 -16.2 -16.6 -16.7 0.48", "O 151 (Zn4) 3.97 4.09 3.87 3.74 3.96 0.54", "O 144 (InZn3) 3.97 -3.29 -2.39 -2.26 -2.52 0.58"]}, "run_times": ["r²SCAN ground state, with core levels and field gradients, in VASP, 2 runs (156 to 157 atoms): 456 to 565 s each on 16 vCPUs (AMD EPYC).", "LAK ground state, with core levels and field gradients, in VASP (157 atoms): 911 s on 16 vCPUs (Intel Xeon).", "HSE06 ground state, with core levels and field gradients, in VASP (157 atoms): 3,398 s on 16 vCPUs (Intel Xeon)."]}